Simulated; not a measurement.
{"step": "SiClI3* → SiI3* + Cl*", "face": "NiSi(111)", "about": "Part of a network of reactions for the thermal atomic layer deposition of NiSi on itself. The slab was cut from the crystal at rev-vdW-DF2's lattice (a = 5.156, b = 3.364, c = 5.600 Å), and is 8.2 Å thick, with its lowest 57% of atoms held and Ni and Si outermost. In rev-vdW-DF2 it had the lowest surface energy, by only 1 to 3%, of 39 endings of 9 low-index faces that aren't polar, each in its smallest cell, at chemical potentials midway between those of the film's equilibria with its two neighbouring solids. In rev-vdW-DF2's tests of this slab with Cl, CO and an adatom, a finer k-mesh than the energies' moved an energy of adsorption by up to 0.01 eV (0.8%), a wider cell (where the site was the same) by 0.009 eV (0.7%), and more held layers by 0.03 eV (2.3%), where the percentages are of those energies' mean size.", "method": "Plane-wave PAW DFT in our DFT code. rev-vdW-DF2 made the structures and vibrations, from starts that learned potentials proposed, and r²SCAN+rVV10, optB88-vdW and RPBE are single points on those structures. optB88-vdW is close kin to rev-vdW-DF2, so their agreement shows little, and RPBE has no dispersion, so it binds large fragments too weakly. A star marks what is adsorbed. Each fragment is alone in its cell on a clean face, where a film that grows is crowded and rough. Energies are electronic, with no zero-point energy unless they say so. The slab is Ni42Si48, with its lowest 51 atoms held, in a cell of 1.16 nm² by 27.5 Å, with a dipole correction. Its k-mesh is 2×2 shifted for structures and 3×3 shifted for energies, which are extrapolated from a Gaussian smearing of 0.2 eV. Each energy had a search for lower electronic states. rev-vdW-DF2's also tested for a magnet, and the other methods have spin only where it found one. Wavenumbers are with the slab held still, so by the reduced mass the stretch of a bond to one of its atoms is too low, by up to about half where that atom is much the lighter. Reactants and products are each at their lowest found, and apart, from runs that aren't among those timed here. For a metal complex that any cycle doses, a whole silane, H2, O2, O3 and N2O, that is only among the forms in which it lands from the gas. Free molecules and solids were relaxed in rev-vdW-DF2 too, in cells and meshes of their own, and each method has one cutoff for them and the slab. Atoms count as bonded within 1.22 times the sum of their covalent radii plus 0.1 Å, and hollows of different stacking aren't told apart.", "search": "The learned potential PET-MAD began 36 scans and 80 guesses with the bonds half made, and refined the lowest. Another learned potential climbed from 32 copies of the lowest tops. DFT tried 2 of the lowest paths, and a lower one may exist. Moves between sites and conformers are taken to be faster than the step. One calculator jumped between all these structures, which is the likely cause of any warning on its trajectory's energy.", "known_errors": ["Against 15 barriers of small molecules on Ru, Rh, Ir and NiAl, derived from measurements (three are those of functionals that match molecular beams, one of them RPBE), the mean absolute error was 0.41 eV (46% of the mean size) in rev-vdW-DF2, 0.50 (55%) in r²SCAN+rVV10, 0.35 (39%) in optB88-vdW and 0.16 (18%) in RPBE. On average rev-vdW-DF2 put the 7 from the gas 0.56 eV (77%) too low, the 5 splittings on the surface 0.29 eV (31%) too low and the 3 recombinations 0.28 eV (22%) too high. In rev-vdW-DF2, 29 differences between them of over 0.2 eV (0.87 on average) were 58% off, and 86% had the right sign. So rev-vdW-DF2 missed our pass mark (0.2 eV and 25%, with differences under 50% off and 85% right in sign). RPBE met it. Trends between faces are barely tested. No measured case had a halogen, a precursor or a large ligand, or was on Mo or a silicide.", "A random 162 steps were searched again on PET-MAD alone, about three times as hard and from another seed. In rev-vdW-DF2 its top was over 0.1 eV lower (about 14% of a typical barrier) in 24, and that much higher in 11. Only 10 of the lower ones were converged saddles that lead to the products, and those were at most 0.5 eV lower.", "As a test of the program alone, VASP made r²SCAN+rVV10 single points on the same structures for 1099 steps of smaller fragments without spin. Its barriers differed from our DFT code's by a mean 0.004 eV (0.6% of their mean size), and by at most 0.03."], "outcome": "On the lowest proposed path DFT couldn't converge this step's saddle, so the barrier is only an estimate, which may be too high or too low. The top is no stationary point: DFT relaxed it with its reacting coordinates held where PET-MAD's path was highest, and with springs on any other bond within the adsorbate that was about to part. Its distances from the slab were held too, as a first relaxation slid away from that point or was otherwise unsound. ", "reaction_energy_eV": {"rev-vdW-DF2": -1.77, "r²SCAN+rVV10": -1.9, "optB88-vdW": -1.71, "RPBE": -1.46, "range": "0.44 eV, 26% of their mean size (0.19 eV without RPBE)", "signs": "agree"}, "in_rev-vdW-DF2": {"apart": {"SiClI3*": "I to 1 Si", "Cl*": "Cl to 1 Si", "SiI3*": "Si to 1 Ni; I to 1 Si"}, "at_the_top": {"bonds_to_the_slab_Å": {"I3–Ni(s)": [2.86], "I4–Si(s)": [2.87]}, "own_bonds_Å": {"Cl1–Si2": 2.04, "Si2–I3": 2.48, "Si2–I4": 2.52, "Si2–I5": 2.45}, "bader_charge_e": 0.03, "bader_charges_e": {"Cl1": -0.73, "Si2": 1.71, "I3": -0.32, "I4": -0.26, "I5": -0.37}, "work_function_eV": {"clean": 4.92, "with_it": 4.55}, "d_band_centre_of_the_bonded_atoms_when_clean_eV": -2.02, "largest_move_of_a_slab_atom_Å": 0.16, "wavenumbers_cm-1": "17i 13 15 21 26 38 53 64 67 111 117 161 348 376 536", "structure_Å": "Cl1 0.00 0.00 5.29; Si2 0.53 0.10 3.32; I3 1.09 -2.24 2.71; I4 -1.65 0.85 2.28; I5 2.46 1.59 3.14; Ni(s) 0.69 -1.90 -0.10; Si(s) 0.07 0.34 0.04"}}, "notes": ["SiClI3* is taken as it lands from the gas, with no full bond from its Si to the slab. A form with one may be much lower, and may be the one in which it lands on another face.", "In RPBE the reactant lies above the free molecule at this structure, so that method's rates here mean little."], "run_times": ["a search for a fragment's poses with the learned potential PET-MAD (95 atoms): 436 s on 16 vCPUs (AMD EPYC).", "a search for a step's saddles with the learned potential PET-MAD (95 atoms): 2,990 s on 16 vCPUs (AMD EPYC).", "rev-vdW-DF2 search for a saddle and its ends in our DFT code, with the learned potential PET-MAD choosing the steps (95 atoms): 9,017 s on 16 vCPUs (Intel Xeon).", "rev-vdW-DF2 relaxation of a slab in our DFT code (90 atoms): 40 s on 16 vCPUs (AMD EPYC).", "rev-vdW-DF2 single point on a slab in our DFT code, with a search for lower electronic states, 3 runs (90 to 95 atoms): 25 to 306 s each on 16 vCPUs (AMD EPYC).", "r²SCAN+rVV10 single point on a slab in our DFT code, with a search for lower electronic states, 2 runs (90 to 95 atoms): 169 to 171 s each on 16 vCPUs (AMD EPYC).", "optB88-vdW single point on a slab in our DFT code, with a search for lower electronic states, 2 runs (90 to 95 atoms): 38 to 123 s each on 16 vCPUs (AMD EPYC).", "RPBE single point on a slab in our DFT code, with a search for lower electronic states, 2 runs (90 to 95 atoms): 40 to 54 s each on 16 vCPUs (AMD EPYC).", "searches for saddles and their ends with a learned potential, and not DFT (95 atoms): 14 s on one shared H100.", "rev-vdW-DF2 relaxation of a held top in our DFT code, with the learned potential PET-MAD choosing the steps (95 atoms): 344 s on 16 vCPUs (Intel Xeon).", "rev-vdW-DF2 force constants of an adsorbate by finite differences in our DFT code (95 atoms): 451 s on 16 vCPUs (AMD EPYC)."]}